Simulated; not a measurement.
{"film": "amorphous InGaZnO₄ of low density (5.53 g/cm³)", "defect": "an added O₂ molecule", "series": "O₂ molecules in amorphous InGaZnO₄ of low density (5.53 g/cm³), from site to site", "method": "Plane-wave PAW DFT in our DFT code, at the one k-point (¼, ¼, ¼) and at the film's own fixed lattice. r²SCAN found the structures, with the middle of a smooth cutoff at 330 eV in the searches and then at 540 eV. HSE06, DD-PBE0 and HISS are single points at those structures, at 510 eV. DD-PBE0 has 1/ε∞ = 0.292 of exact exchange, by the film's calculated ε∞, and HISS is a double range-separated hybrid. An even number of electrons was relaxed without spin, and then tested for a lower magnetic state in r²SCAN, but not in the hybrids. \"HSE06, relaxed\" is no single point, but has each structure converged again in HSE06. At each charge DFT relaxed starting structures about the site. Where a first round of those gave a form of the wanted sort, with an even number of electrons, a learned potential proposed more. The lowest form of that sort was taken, which needn't be the lowest in the cell. Where hops were searched, it then settled, step by step, into any lower minimum that it reaches with its charge kept, either over less than 0.2 eV or, if that minimum is no hop away, by a way no higher than its lowest hop. The film wasn't annealed about it. The two added O stay bonded: as a molecule at 0, a superoxide at −1 and a peroxide at −2. Unlike other even forms, the molecule was relaxed with spin, as a triplet, and has to keep at least 1.4 of its spin of 2 on its own atoms. Two separate added O may lie lower, and so may the charge −4, as two oxide ions. The first starts lay within about 3.5 Å of the chosen O, and were followed wherever they relaxed to. No dispersion correction was added, which would lower a molecule's energy in the film. Its turning and rattling are treated as harmonic vibrations, which is crude in a wide void. A formation energy has the Fermi level at the same method's conduction edge, counts O from ½O₂ at rest, and has Kumagai and Oba's correction for a charge's images. A level (q/q′) is the Fermi level at which those charges' lowest forms tie. Unless they say otherwise, levels are counted from the same method's conduction edge in the perfect cell, with its atoms at rest, so a positive one is in the band. The valence edge is that cell's highest filled level, and a level under it means that the holes would rather be in the band. Two charges' forms may lie at different places, and what is calculated from both then includes the energy of that move. The edges are from a 2×2×2 mesh through Γ. Electrons that spread over more than a quarter of the atoms are the band's, and give no value. Atoms' charges and spins, lengths and harmonic wavenumbers are r²SCAN's, the last with all but the defect's own atoms held. A free energy adds the ideal gases, those atoms' modes and an O₂'s spin states, less the chosen O's three modes for each O of the film that those atoms include or replace, and no other change in the film's vibrations or edges. To see whether the glass itself had relaxed, each of r²SCAN's forms was undone and relaxed, which can miss a gain. A form one hop away wasn't, and may include one. It's the end of a hop that was recorded, and others may end lower. In, Ga and Zn count as bonded to O, F or N within 2.65, 2.35 and 2.5 Å, and to Cl within 0.35 more. Two anions are bonded within 2.1 Å, or 2.3 with Cl. A metal's count of O leaves out an added O₂. Its bond to O is broken or made if it passes that length by 0.15 Å on both sides. Coordinates are in Å from the middle of the defect's anions, or from the O that has most of a lone hole, as are a form's distances to the chosen site and to other forms. The film's change leaves out any atom that is added or taken out, with its bonds.", "film's_making": "The film is modelled by 8 cubic, periodic and stoichiometric cells of 168 atoms, with no surface and no hydrogen of their own. A learned potential cooled each from a melt, at 10 K/ps from 1,900 to 700 K, in a swollen box that it then released, which left it less dense, with wider voids. r²SCAN relaxed the cells to zero pressure, though a cube keeps a shear stress of about 1 GPa, and aged them: it put a vacancy (neutral, and +2) or a proton at each O, or a hydride beside each metal atom, relaxed, undid that and relaxed again, and kept any form that was over 0.04 eV lower with no O–O or metal–metal bond. A wider search can still find lower ones. A sputtered or ALD film isn't made so, and its structure may differ.", "known_errors": "At 30 sites of ten such defects in three compositions, r²SCAN's search was repeated with up to twice the starts and other random shakes. Of their 55 forms, 51 kept their energy within 0.05 eV. The other four differed by 0.3 to 0.5 eV (20 to 35% of r²SCAN's mean gap), two each way, so a search can miss a lower form. In cells four times as large, relaxed again in r²SCAN at the lower cutoff and with no new search, 55 formation energies moved by 0.13 eV, and 39 levels by 0.12 (root mean squares; both about 9% of that gap). Those of charged added O, of two holes and of two trapped electrons moved by up to 0.5. At the same structures, 16 r²SCAN levels differed in VASP by 0.04 eV, and 47 formation energies by 0.08 (root mean squares; 3 and 6% of that gap). From each method's conduction edge, 27 two-electron levels of added O, and of N, F or Cl in an O's place, lay on average 0.60 eV higher in r²SCAN than in the RPA with G₀W₀'s edge, and 0.42 higher in HSE06 (20 and 14% of G₀W₀'s gap). DD-PBE0's and HISS's differed from the RPA's by 2 and 4% of it (root mean squares).", "lab_check": "No energy or level of this defect in an amorphous film was compared with a measurement, so those and their trends with composition are unchecked. We found no sound measured energy of a peroxide of In, Ga or Zn. In crystals, the enthalpies of making Li₂O₂, SrO₂ and BaO₂ from their metals' oxides and O₂ were compared with measured ones, at 298 K and with r²SCAN's harmonic modes. HSE06's were too high by 0.29 eV for each added O (a root mean square; 49% of their size), which misses our bar of 0.2 eV, DD-PBE0's by 49%, HISS's by 41% and r²SCAN's by 27%. HSE06's changes between metals were off by 17% of the measured changes, within our bar of 50%. HSE06's gap of amorphous InGaZnO₄ is 21% under measured ones, and DD-PBE0's and HISS's are 8 to 9% over.", "cell": {"atoms": "In24 Ga24 Zn24 O96", "side_Å": 12.94, "film's_density_g/cm³": 5.53}, "site": "cell 2, site 116, an O that was chosen beside its cell's widest void", "cell's_gap_eV": {"r²SCAN": 1.25, "HSE06": 2.41, "DD-PBE0": 3.51, "HISS": 3.3, "HSE06, relaxed": 2.49}, "calculated_static_permittivity_in_the_correction": 11.0, "charges": [{"charge": "0", "starting_structures": "28", "it_is": "a triplet O₂ molecule", "bonds": ["O–O at 1.217 Å"], "its_anions": [{"atom": "O", "its_metals_(and_how_many_O_each_has)": "none", "Bader_charge_e": -0.07, "spin": 0.9}, {"atom": "O", "its_metals_(and_how_many_O_each_has)": "Zn at 2.38 Å (3 O)", "Bader_charge_e": -0.08, "spin": 0.87}], "from_the_chosen_site_Å": 2.5, "film's_change": {"furthest_move": "Zn by 0.62 Å", "move_over_0.5_Å": "2 Zn", "bonds_broken": "2 Zn–O", "bonds_made": "2 Zn–O"}, "its_own_atoms'_wavenumbers_cm⁻¹": [1488, 236, 211, 157, 111, 87], "formation_energy_eV": {"r²SCAN": 0.55, "HSE06": 1.07, "DD-PBE0": 1.05, "HISS": 1.02, "HSE06, relaxed": 1.04}, "to_add_for_a_free_energy_eV": {"against": "0.2 bar of O₂", "100 °C": 0.63}}, {"charge": "−1", "starting_structures": "14, of which 1 shared their charge with a band, or had another spin on the molecule", "it_is": "a superoxide ion", "bonds": ["O–O at 1.330 Å"], "its_anions": [{"atom": "O", "its_metals_(and_how_many_O_each_has)": "Zn at 2.17 Å (5 O)", "Bader_charge_e": -0.39, "spin": 0.49}, {"atom": "O", "its_metals_(and_how_many_O_each_has)": "Zn at 2.01 Å (3 O)", "Bader_charge_e": -0.43, "spin": 0.43}], "from_the_chosen_site_Å": 2.6, "film's_change": {"furthest_move": "Zn by 0.63 Å", "move_over_0.5_Å": "1 Zn", "bonds_broken": "1 Zn–O", "bonds_made": "1 Zn–O"}, "its_own_atoms'_wavenumbers_cm⁻¹": [1170, 430, 320, 201, 152, 140], "highest_filled_Kohn–Sham_level,_where_it's_over_the_valence_edge_and_lies_at_the_defect,_from_the_conduction_edge_eV": {"r²SCAN": -0.21, "HSE06": -1.44, "DD-PBE0": -2.58, "HISS": -2.48, "HSE06, relaxed": -1.31}, "formation_energy_eV": {"r²SCAN": 0.27, "HSE06": 0.51, "DD-PBE0": 0.03, "HISS": 0.02, "HSE06, relaxed": 0.47}, "of_which_the_images'_correction_in_r²SCAN_eV": 0.12, "to_add_for_a_free_energy_eV": {"against": "0.2 bar of O₂", "100 °C": 0.69}}, {"charge": "−2", "starting_structures": "40", "it_is": "a peroxide ion", "bonds": ["O–O at 1.496 Å"], "its_anions": [{"atom": "O", "its_metals_(and_how_many_O_each_has)": "Zn at 2.04 Å (3 O), In at 2.35 Å (5 O)", "Bader_charge_e": -0.69}, {"atom": "O", "its_metals_(and_how_many_O_each_has)": "Ga at 1.88 Å (3 O), In at 2.26 Å (5 O)", "Bader_charge_e": -0.75}], "from_the_chosen_site_Å": 4.39, "film's_change": {"furthest_move": "O by 1.69 Å", "move_over_0.5_Å": "3 O and 1 Zn", "bonds_broken": "1 Ga–O and 1 Zn–O", "bonds_made": "1 In–O, 2 Ga–O and 2 Zn–O"}, "atoms_within_3.5_Å_xyz": "O -0.16 0.69 -0.26; O 0.16 -0.69 0.26; Ga 1.52 -0.25 1.47; Zn -1.90 0.59 -1.31; O -2.01 -1.34 -0.81; In 1.77 1.03 -1.56; In -1.51 -1.85 1.22; O 0.79 1.18 2.33; O 0.59 -0.27 -2.66; O 2.77 -0.07 0.06; In -0.56 -1.93 -2.35; O 1.61 2.74 -0.46; O -0.69 -1.04 3.03; Zn -1.59 2.76 0.78; Ga -0.82 0.75 3.20; O -2.86 1.85 -0.21", "its_own_atoms'_wavenumbers_cm⁻¹": [835, 615, 406, 342, 303, 188], "formation_energy_eV": {"r²SCAN": 0.24, "HSE06": 0.34, "DD-PBE0": -0.6, "HISS": -0.51, "HSE06, relaxed": 0.26}, "of_which_the_images'_correction_in_r²SCAN_eV": 0.45, "to_add_for_a_free_energy_eV": {"against": "0.2 bar of O₂", "100 °C": 0.77}}], "between_the_charges'_forms_in_r²SCAN_Å": {"0 and −1": 0.2, "0 and −2": 5.6, "−1 and −2": 5.8}, "levels_from_the_conduction_edge_eV": {"(0/−2)": {"r²SCAN": -0.15, "HSE06": -0.37, "DD-PBE0": -0.83, "HISS": -0.77, "HSE06, relaxed": -0.39}, "(0/−1)": {"r²SCAN": -0.28, "HSE06": -0.56, "DD-PBE0": -1.03, "HISS": -1.0, "HSE06, relaxed": -0.57}, "(−1/−2)": {"r²SCAN": -0.03, "HSE06": -0.17, "DD-PBE0": -0.62, "HISS": -0.54, "HSE06, relaxed": -0.21}}, "correlation_energy_U,_the_second_electron's_level_less_the_first's_eV": {"r²SCAN": 0.25, "HSE06": 0.39, "DD-PBE0": 0.41, "HISS": 0.47, "HSE06, relaxed": 0.35}, "stablest_of_these_charges_at_the_conduction_edge,_before_any_hop": {"r²SCAN": "−2", "HSE06": "−2", "DD-PBE0": "−2", "HISS": "−2", "HSE06, relaxed": "−2"}, "those_methods_agree_on_it": true, "notes": ["At charge −1, in r²SCAN, the highest filled level lies over the conduction edge or within 0.3 eV of it, so in a larger cell the band may take its electrons."], "note_on_the_runs": "A run of rough relaxations has up to four, with the time of all and the steps of the longest.", "run_times": ["rough r²SCAN relaxations of a search, in our DFT code, 8 runs (168 to 170 atoms): 52 to 2,385 s each on 8 vCPUs (AMD EPYC, Intel Xeon).", "rough r²SCAN relaxations of a search, in our DFT code, 28 runs (168 to 170 atoms): 131 to 1,857 s each on 4 vCPUs (AMD EPYC, Intel Xeon).", "relaxations with a learned potential, and not DFT, 2 runs (170 atoms): 6 to 7 s each on one shared H100.", "r²SCAN relaxation and single point, in our DFT code (170 atoms): 1,125 s on 16 vCPUs (Intel Xeon).", "single points in HSE06, DD-PBE0, HISS, with the search for lower states, in our DFT code, 3 runs (170 atoms): 47 to 212 s each on one H100.", "HSE06 relaxation and single point, in our DFT code, 3 runs (170 atoms): 37 to 81 s each on one H100.", "r²SCAN force constants by finite differences, in our DFT code, 4 runs (168 to 170 atoms): 291 to 3,173 s each on 8 vCPUs (AMD EPYC, Intel Xeon).", "r²SCAN relaxation and single point, in our DFT code, 5 runs (168 to 170 atoms): 162 to 954 s each on 8 vCPUs (AMD EPYC, Intel Xeon).", "the molecule O₂ in each method, in our DFT code (2 atoms): 229 s on 8 vCPUs (AMD EPYC).", "single points in HSE06, DD-PBE0, HISS, with the search for lower states, in our DFT code (168 atoms): 53 s on one H200.", "HSE06 relaxation and single point, in our DFT code (168 atoms): 19 s on one H200.", "single points in r²SCAN, HSE06, DD-PBE0, HISS, with the search for lower states, in our DFT code (168 atoms): 119 s on one H200.", "single points in HSE06, with the search for lower states, in our DFT code (168 atoms): 36 s on one H200."]}